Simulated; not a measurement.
{"formula": "Ba4RhAg", "space_group": "C2/c", "property": "plasma frequency and Fermi velocity", "method": {"name": "r²SCAN+rVV10", "program": "The DFT code and BoltzTraP2 26.3.1", "known_error": "In our tests on 28 metals, its plasma frequencies missed the measured ones by 13% in the median and were mostly too high, most of all in the magnets Fe and FeSn, at 1.7 and 2.6 times the measured."}, "notes": ["BoltzTraP2 interpolated the bands from 2458 irreducible k-points. The sums over the Fermi surface are at 300 K, without spin–orbit coupling. The plasma frequency is Drude's, unscreened. All electrons are taken to have one mean free path λ, which isn't calculated. Correlations that make electrons heavier are left out."], "caution": "The crystal's structure or ground state is in some doubt; see the notes after the results.", "structure": {"cell": {"a": 10.261, "b": 15.978, "c": 7.727, "beta": 129.27}, "sites": [["Ba", "8f", 0.1739, 0.2201, 0.1835], ["Ba", "8f", 0.2385, 0.0307, 0.7323], ["Rh", "4e", 0, 0.1033, 0.25], ["Ag", "4e", 0, 0.6254, 0.25]], "relaxed_in": "r²SCAN+rVV10", "starting_structure": "a calculated one from the Alexandria database"}, "values": {"plasma_frequency_eV": 1.26, "rms_fermi_velocity_1e5_m_per_s": 2.64, "resistivity_times_mean_free_path_1e-16_ohm_m2": 86.7, "lowest_plasma_frequency_eV": 1.16, "highest_plasma_frequency_eV": 1.36, "resistivity_times_mean_free_path_along_best_axis_1e-16_ohm_m2": 72.3, "resistivity_times_mean_free_path_along_worst_axis_1e-16_ohm_m2": 103}, "ground_state": {"method": "r²SCAN+rVV10", "program": "dft", "energy_above_hull_meV_per_atom": 29, "magnetic_order": "none"}, "notes_on_the_results": {"notes": ["The plasma frequency is 1.36 eV at 3° from c, 1.25 at 3° from the normal to the bc plane and 1.16 along b, with a root mean square of 1.26. On their own k-mesh, these sums have 0.36 states per eV and atom at the Fermi level.", "The resistivity times λ is 72.3 × 10⁻¹⁶ Ω m² at 8° from c, 90.5 at 8° from the normal to the bc plane and 103 along b, with a harmonic mean of 86.7.", "The remaining notes are on the crystal's structure and ground state.", "The crystal's relaxation moved far from the starting structure.", "The crystal's strongest bonds, judged by their lengths, formed layers before its relaxation, and now form a three-dimensional network."]}, "run_times": {"this_property": ["r²SCAN+rVV10 single point with band energies, 10 runs (12 atoms, 90 k-points): from 14 s (bands at 54 k-points) to 92 s (bands at 1,229 k-points) on 16 vCPUs (AMD EPYC), summing to 8.6 min.", "BoltzTraP2, band interpolation and Boltzmann transport, 5 runs (12 atoms, 7 bands): from 3 s (54 irreducible k-points) to 30 s (2,458 irreducible k-points) on 4 vCPUs (AMD EPYC), summing to 45 s.", "Together these used 2.3 vCPU-hours."]}}